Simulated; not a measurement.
{"formula": "Mg2Cd3Se5", "space_group": "I-4m2", "property": "Seebeck coefficient against doping and temperature", "of": {"carriers": "electrons"}, "method": {"name": "Boltzmann equation at a constant relaxation time, on HSE06's bands with spin–orbit coupling, as our own script fitted them to its levels and r²SCAN's", "program": "The DFT code and BoltzTraP2 26.3.1", "known_error": "In our only tests with gaps over 1 eV in r²SCAN, on three oxides and TiCoSb, whose gaps reach 2.2 eV, it fell short of all 14 measured coefficients, typically by a third. Our checks add no k-points between the lines that a note describes, so a value can occasionally be off by several times what they show, above all where many bands cross near an edge, as in a supercell."}, "notes": ["Each mass is that of one parabolic band with as many electrons and the same conductivity or Seebeck coefficient.", "The values without an axis are for grains of all orientations side by side.", "While one sign of carrier conducts, the coefficient depends on how the relaxation time changes with energy, and not on its length. The second set of values has scattering in proportion to the density of states, which in doped crystals missed measurements by more, nearly always falling short, and sometimes had the wrong sign.", "The highest power factor is sought among the dopings of 10¹⁷ to 10²¹ per cm³ that give the coefficient the carriers' own sign, and leave the Fermi level within 0.5 eV of the gap.", "Doping only moves the Fermi level in the static crystal's bands, which is crude at 10²¹ per cm³. Phonon drag and polarons are left out, and whether the crystal can be so doped or so heated isn't calculated.", "The remaining notes are on the crystal's structure and ground state.", "The gap in r²SCAN+rVV10 is typically 20 to 30% too narrow, by our tests."], "caution": "Some of these results are doubtful; see the notes after them.", "values": {"net_doping_per_cm3": [1e+18, 1e+19, 1e+20, 1e+21], "seebeck_coefficient_microvolt_per_K": {"300 K": [-261, -98, -26, null], "600 K": [-351, -167, -50, null], "900 K": [-405, -216, -72, null]}, "seebeck_coefficient_with_scattering_by_density_of_states_microvolt_per_K": {"300 K": [-216, -64, -9, null], "600 K": [-299, -120, -18, null], "900 K": [-349, -162, -29, null]}, "seebeck_coefficient_by_axis_microvolt_per_K": {"a": {"300 K": [-261, -98, -26, null], "600 K": [-351, -168, -52, null], "900 K": [-406, -216, -76, null]}, "c": {"300 K": [-261, -98, -25, null], "600 K": [-351, -167, -47, null], "900 K": [-404, -214, -64, null]}}, "conductivity_over_relaxation_time_1e18_per_ohm_m_s": {"300 K": [0.17, 1.6, 12, null], "600 K": [0.16, 1.5, 12, null], "900 K": [0.15, 1.4, 12, null]}, "conductivity_over_relaxation_time_by_axis_1e18_per_ohm_m_s": {"a": {"300 K": [0.17, 1.6, 13, null], "600 K": [0.16, 1.6, 12, null], "900 K": [0.15, 1.5, 12, null]}, "c": {"300 K": [0.16, 1.5, 12, null], "600 K": [0.15, 1.5, 11, null], "900 K": [0.14, 1.4, 11, null]}}, "fermi_level_above_the_conduction_band_bottom_eV": {"300 K": [-0.01, 0.09, 0.41, null], "600 K": [-0.08, 0.07, 0.4, null], "900 K": [-0.17, 0.03, 0.39, null]}, "conductivity_mass_in_electron_masses": {"300 K": [0.17, 0.18, 0.23, null], "600 K": [0.18, 0.18, 0.23, null], "900 K": [0.19, 0.19, 0.24, null]}, "seebeck_mass_in_electron_masses": {"300 K": [0.16, 0.16, 0.18, null], "600 K": [0.16, 0.17, 0.18, null], "900 K": [0.17, 0.17, 0.18, null]}, "highest_power_factor_over_relaxation_time_1e10_W_per_m_K2_s": {"300 K": 1.6, "600 K": 4.4, "900 K": 7.8}, "doping_at_that_power_factor_per_cm3": {"300 K": 5e+18, "600 K": 2e+19, "900 K": 3e+19}, "seebeck_coefficient_at_that_power_factor_microvolt_per_K": {"300 K": -135, "600 K": -134, "900 K": -139}, "gap_of_these_bands_eV": 2.13}, "structure": {"cell": {"a": 4.272, "c": 30.034}, "sites": [["Mg", "4e", 0, 0, 0.4008], ["Cd", "2a", 0, 0, 0], ["Cd", "4e", 0, 0, 0.1984], ["Se", "2c", 0, 0.5, 0.25], ["Se", "4f", 0, 0.5, 0.0518], ["Se", "4f", 0, 0.5, 0.6466]], "relaxed_in": "r²SCAN+rVV10", "starting_structure": "a calculated one, made by putting other elements into a structure from the Materials Project or the Crystallography Open Database and relaxing it with the learned potential PET-OMat"}, "ground_state": {"method": "r²SCAN+rVV10", "program": "dft", "energy_above_hull_meV_per_atom": 12, "magnetic_order": "none"}, "notes_on_the_results": {"notes": ["The bands are r²SCAN's, corrected by a fit to HSE06's own levels at 36 k-points. Near the edges the fit misses a point that is left out of it by about 1 meV, on average.", "The bands have a gap of 2.13 eV, against a gap of 1.73 eV in r²SCAN with spin–orbit coupling.", "The sums count the calculated bands' states within 1.2 eV of the band edges, with BoltzTraP2's limit on the Fermi function's argument (fd._FD_XMAX) set to 60. For the second set, our script finds the mean squared velocity at each energy in bins of 0.005 meV, on up to eight randomly shifted k-meshes.", "BoltzTraP2 interpolated the bands from 308 k-points that symmetry leaves distinct, and misses further points near the edges by about 1 meV. The crystal's lattice planes lie up to 15.0 Å apart, so each k-point near a band edge was put on a line of 16 across the zone, at right angles to those planes. As a check, the sums were repeated with lines of half as many, and with a Fourier series that is smoother from one line to the next, each time with other random shifts. That changes the given tables of Seebeck coefficients and conductivities by 1% or less, with a coefficient's size taken as at least 86 μV/K and at most 500.", "A null Seebeck coefficient at one doping is where the Fermi level would lie over 0.5 eV beyond the gap, which wasn't calculated."]}, "run_times": {"this_property": ["r²SCAN single point, 2 runs (10 atoms): 13 s (49 k-points) and 19 s (144 k-points) on 4 vCPUs (AMD EPYC).", "r²SCAN single point with band energies, 2 runs (10 atoms, 49 k-points): 12 s (bands at 3 k-points) and 20 s (bands at 33 k-points) on 4 vCPUs (AMD EPYC).", "r²SCAN+SOC single point with band energies, 7 runs (10 atoms, 49 k-points): from 22 s (bands at 22 k-points) to 90 s (bands at 75 k-points) on 16 vCPUs, summing to 6.3 min.", "r²SCAN+SOC single point with band energies (10 atoms, 49 k-points, bands at 3 k-points): 30 s on 4 vCPUs (AMD EPYC).", "Gaussian-process model of a hybrid's correction to the bands, 3 runs: 1 to 2 s each on 4 vCPUs (AMD EPYC), summing to 5 s.", "HSE06+SOC single point with band energies, 4 runs (10 atoms, 25 k-points, light settings): from 91 s (bands at 6 k-points) to 2.3 min (bands at 9 k-points) on 32 vCPUs (AMD EPYC), summing to 8.0 min.", "BoltzTraP2, band interpolation and Boltzmann transport, 3 runs (10 atoms, 18 bands): from 44 s to 53 s (both of those: 308 irreducible k-points) on 4 vCPUs (Intel Xeon), summing to 2.5 min.", "Together these used 6.2 vCPU-hours."]}}